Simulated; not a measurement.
{"formula": "Pb3(B3O7)(NO3)", "space_group": "Pnma", "property": "the gap, split-off energies, and Rashba and valley splittings of an insulator", "method": {"name": "a study of the band edges with spin–orbit coupling, starting from the crystal as relaxed in r²SCAN", "program": "dft", "settings": {"functional": "r2SCAN"}, "run_in": "r²SCAN with spin–orbit coupling", "as_run": ["The DFT code calculated the crystal again in r²SCAN with spin–orbit coupling, self-consistently and with no atom moved."], "in_general": "The DFT code finds the band edges self-consistently with spin–orbit coupling, on the ground state's structure. A Rashba or other linear coefficient is half the slope at which the spins' branches part, from where time reversal joins them. In r²SCAN, split-off energies lie typically 5% under the measurements in Carrier and Wei (arXiv:cond-mat/0403409). One giant Rashba splitting matches Sakano's photoemission (arXiv:1205.3005). The gaps are too narrow. The DFT code gives the levels and spins. Our own scripts take their differences and slopes, and take the crystal field out of a split-off energy by Hopfield's model."}, "notes": ["The DFT code calculated the crystal again in r²SCAN with spin–orbit coupling, self-consistently and with no atom moved.", "The crystal has an inversion, which with time reversal keeps every level twofold, so no band's spins are split."], "values": {"band_gap_with_spin–orbit_coupling_in_r²SCAN_in_eV": 3.4, "split-off_energy_of_the_valence_edge_in_r²SCAN_in_eV": null, "spin_splitting_at_the_valence_edge_in_r²SCAN_in_meV": 0, "linear_coefficient_of_the_valence_edge's_spin_splitting_in_r²SCAN_in_eV_Å": 0, "share_of_Rashba's_pattern_in_the_valence_edge's_spins_in_r²SCAN_in_%": 0, "share_of_the_valence_edge's_spins_on_one_axis_in_r²SCAN_in_%": null, "overall_share_of_the_valence_edge's_spins_on_one_axis_in_r²SCAN_in_%": null, "split-off_energy_of_the_conduction_edge_in_r²SCAN_in_eV": null, "spin_splitting_at_the_conduction_edge_in_r²SCAN_in_meV": 0, "linear_coefficient_of_the_conduction_edge's_spin_splitting_in_r²SCAN_in_eV_Å": 0, "share_of_Rashba's_pattern_in_the_conduction_edge's_spins_in_r²SCAN_in_%": 0, "share_of_the_conduction_edge's_spins_on_one_axis_in_r²SCAN_in_%": null, "overall_share_of_the_conduction_edge's_spins_on_one_axis_in_r²SCAN_in_%": null, "valley_splitting_of_the_valence_edge_in_r²SCAN_in_meV": 0}, "structure": {"cell": {"a": 10.392, "b": 7.987, "c": 11.162}, "sites": [["Pb", "4c", 0.2248, 0.25, 0.0387], ["Pb", "8d", 0.0802, 0.5206, 0.768], ["B", "4c", 0.1581, 0.25, 0.3046], ["B", "8d", 0.1243, 0.0982, 0.4969], ["N", "4c", 0.3863, 0.25, 0.5866], ["O", "4c", 0.0512, 0.25, 0.218], ["O", "4c", 0.1055, 0.25, 0.5559], ["O", "4c", 0.2801, 0.25, 0.2377], ["O", "4c", 0.3712, 0.25, 0.6977], ["O", "8d", 0.1038, 0.6137, 0.0308], ["O", "8d", 0.1216, 0.5448, 0.5628], ["O", "8d", 0.1519, 0.0958, 0.3772]], "relaxed_in": "r²SCAN", "starting_structure": "a measured one from the Crystallography Open Database"}, "notes_on_the_results": {"notes": ["Band gap with the coupling: 3.40 eV, direct, at Γ, against 3.52 eV without it.", "Without the coupling, neither edge is a threefold level that lies clear of the other bands, so no split-off energy is given."]}, "run_times": {"this_calculation": ["r²SCAN+SOC single point with band energies (68 atoms, 12 k-points, with a search for the band edges over many further k-points): 64 s on 16 vCPUs (AMD EPYC)."]}}